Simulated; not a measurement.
{"formula": "Ti4NbAu3", "space_group": "P4/mmm", "property": "orbital make-up of the electronic states", "method": {"name": "r²SCAN, with Löwdin's projections of the states", "program": "our DFT code", "known_error": "In our tests on 61 crystals, our DFT code and VASP agreed within 0.05 eV on a centre and 1 point on a share nine times in ten, but another choice of orbitals often changes a share by 10 to 60% of itself, and typically moves a centre by 0.1 eV, or by 0.3 for an early metal's d and 0.7 for a metal's p."}, "notes": ["Our DFT code projects the states on free atoms' orbitals, made orthogonal by Löwdin's method, and our own script averages over energy, so counts and shares are approximate.", "A shell's centre is the mean energy of the middle 80% of its filled states, over all its element's atoms, and its marks are the means around their 10% and 90% points. Its count includes its share of the bonds, so a formally empty shell has one too.", "Energies are from the Fermi level, and states are counted down to −12 eV, or −17 for Ti 3d and Nb 4d. A shell may have gaps between its marks, so its centre is a mean and needn't be a level. Weight in a distant band can pull a mark far out, and the centre too.", "Densities of states are of both spins, and are converged to about 5%, except beside narrow peaks and in dips. Those at the Fermi level are averaged over about 0.1 eV, so beside a steep edge they take in its tail.", "The rest of the states lies in shells that aren't named, such as most elements' outer s, or in no orbital, as between the atoms. Most metals' empty p shells aren't projected on, so their neighbours' counts and shares take in part of that weight.", "These states are calculated without spin–orbit coupling, which would split Au 5d.", "The remaining notes are on the crystal's structure and ground state.", "r²SCAN can give a metal moments that are too large, or that the real one lacks, and can choose the wrong order."], "caution": "The crystal's structure or ground state is in some doubt; see the notes after the results.", "values": {"filled_shells": {"Ti 3d": {"electrons_per_atom": 2.9, "centre_eV": -1.56, "lower_mark_eV": -5.3, "upper_mark_eV": -0.2}, "Nb 4d": {"electrons_per_atom": 4.6, "centre_eV": -1.53, "lower_mark_eV": -3.4, "upper_mark_eV": -0.4}, "Au 5d": {"electrons_per_atom": 9.6, "centre_eV": -5.25, "lower_mark_eV": -6.1, "upper_mark_eV": -3.8}}, "states_at_the_fermi_level_per_eV_per_atom": 0.9, "mean_states_per_eV_per_atom_in_ranges_from_the_fermi_level": {"−1.5 to 0 eV": 1.02, "−0.3 to 0 eV": 1.06, "0 to 0.3 eV": 0.91, "0 to 1.5 eV": 1.05}, "shares_at_the_fermi_level_percent": {"Ti 3d": 64, "Nb 4d": 12, "Au 5d": 5, "the rest": 19}, "states_at_the_fermi_level_per_eV_per_atom_of_its_element": {"Ti 3d": 1.16, "Nb 4d": 0.86, "Au 5d": 0.12}}, "structure": {"cell": {"a": 3.232, "c": 13.166}, "sites": [["Ti", "2g", 0, 0, 0.1197], ["Ti", "2g", 0, 0, 0.3752], ["Nb", "1c", 0.5, 0.5, 0], ["Au", "1d", 0.5, 0.5, 0.5], ["Au", "2h", 0.5, 0.5, 0.2427]], "relaxed_in": "r²SCAN", "starting_structure": "a calculated one from the Alexandria database"}, "ground_state": {"method": "r²SCAN", "program": "our DFT code", "energy_above_hull_meV_per_atom": 85, "magnetic_order": "antiferromagnetic", "kind_of_order_is_decided_in_this_method": false}, "notes_on_the_results": {"notes": ["Within 1.5 eV of the Fermi level the density of states, per eV and atom and averaged over about 0.1 eV, is highest (1.43) at the upper end of that range. Within 1.5 eV of the Fermi level it is lowest (0.74) at the lower end of that range.", "The remaining notes are on the crystal's structure and ground state.", "The magnetic order is undecided, since the lowest states are too close to rank with confidence."]}, "run_times": {"this_property": ["Our DFT code, r²SCAN single point with density of states (16 atoms, 363 k-points, 1,200-point k-mesh for the density of states, spin-polarised): 88 s on 16 vCPUs (Intel Xeon)."]}}